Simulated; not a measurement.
{"formula": "Zr8Co2IrCu", "space_group": "C222", "property": "electric field gradients and quadrupole couplings", "method": {"name": "r²SCAN", "program": "our DFT code", "known_error": "These runs use our DFT code's usual PAW data, as the ground state did."}, "notes": ["The gradients are for atoms at rest. Vzz is the tensor's principal value of largest size. A coupling is the size of eQVzz/h, for the isotope's tabulated quadrupole moment Q (Stone, IAEA, INDC(NDS)-0833, 2021). A site's number counts its element's sites in the structure's order.", "Spin–orbit coupling is left out, which can move the gradients at and beside Ir. In our tests it moved some heavy elements' by next to nothing, and Bi's in Bi₂Se₃ by over half.", "The gradients are those of the magnetic state, whose order, uneven filling of the orbitals or slight distortion can give a site a gradient or an asymmetry that the structure's symmetry forbids. Where it makes a site's atoms differ, the largest is given. An NQR line leaves out the hyperfine field of that order, which would split it.", "The remaining notes are on the crystal's structure and ground state.", "r²SCAN puts the magnetic metals Cr, Fe and Co too low in energy beside many of their compounds, so one that has been made can seem unstable, most of all where that element is among its competing phases.", "r²SCAN can give a metal moments that are too large, or that the real one lacks, and can choose the wrong order."], "caution": "Some of these results are doubtful; see the notes after them.", "structure": {"cell": {"a": 5.512, "b": 9.23, "c": 9.031}, "sites": [["Zr", "4k", 0.25, 0.25, 0.5778], ["Zr", "4k", 0.25, 0.25, 0.9181], ["Zr", "8l", 0.2471, 0.0839, 0.2477], ["Co", "2a", 0, 0, 0], ["Co", "2c", 0.5, 0, 0.5], ["Ir", "2b", 0, 0.5, 0], ["Cu", "2d", 0, 0, 0.5]], "relaxed_in": "r²SCAN", "starting_structure": "a calculated one, made by putting other elements into a structure from the Materials Project or the Crystallography Open Database and relaxing it with the learned potential PET-OMat"}, "values": {"sites": {"Zr1": {"Vzz_1e21_V_per_m2": 7.27, "asymmetry": 0.72, "isotope": "91Zr", "quadrupole_coupling_size_MHz": 30.9, "highest_NQR_line_MHz": 8.57}, "Zr2": {"Vzz_1e21_V_per_m2": 10.4, "asymmetry": 0.78, "isotope": "91Zr", "quadrupole_coupling_size_MHz": 44.5, "highest_NQR_line_MHz": 12.2}, "Zr3": {"Vzz_1e21_V_per_m2": 7.59, "asymmetry": 0.94, "isotope": "91Zr", "quadrupole_coupling_size_MHz": 32.3, "highest_NQR_line_MHz": 8.62}, "Co1": {"Vzz_1e21_V_per_m2": -4.45, "asymmetry": 0.3, "isotope": "59Co", "quadrupole_coupling_size_MHz": 45.2, "highest_NQR_line_MHz": 9.6}, "Co2": {"Vzz_1e21_V_per_m2": -0.63, "asymmetry": 0.98, "isotope": "59Co", "quadrupole_coupling_size_MHz": 6.39, "highest_NQR_line_MHz": 1.23}, "Ir": {"Vzz_1e21_V_per_m2": -23.1, "asymmetry": 0.5, "Vzz_axis": "along a (towards a neighbouring Co)", "isotope": "191Ir", "quadrupole_coupling_size_MHz": 455, "highest_NQR_line_MHz": 237}, "Cu": {"Vzz_1e21_V_per_m2": 0.21, "asymmetry": 0.01, "isotope": "63Cu", "quadrupole_coupling_size_MHz": 1.13, "highest_NQR_line_MHz": 0.565}}}, "ground_state": {"method": "r²SCAN", "program": "our DFT code", "energy_above_hull_meV_per_atom": 48, "magnetic_order": "ferrimagnetic"}, "repeats": [{"of": "a calculation of field gradients", "report": ["Electric field gradients at Ir, by VASP in r²SCAN, for the crystal at rest. Vzz is the tensor's principal value of largest size, in 10²¹ V/m², and η its asymmetry. C_Q is the size of eQVzz/h, for ¹⁹¹Ir, which has spin 3/2 and Q = +816 mb. Every atom is held where it was in our DFT code's calculation of the field gradients.", "Ir: Vzz = −27.0 along a (towards a neighbouring Co) and η = 0.46, so ¹⁹¹Ir has C_Q = 533 MHz and its NQR line at 276 MHz.", "Vzz at other sites: Zr1 +7.25, Zr2 +10.4, Zr3 +7.60 (with η = 0.95, so of unsure sign), Co1 −3.93, Co2 +0.46, Cu +0.20.", "Spin–orbit coupling is left out, which can move the gradients at and beside Ir.", "The number of sites follows from the structure, which the repeat holds, so it isn't checked.", "In our repeats of about 150 crystals, VASP's gradients of over 10²¹ V/m² at Os to Hg differed in size from those of our DFT code by a median 19%, and were the larger four times in five."]}], "notes_on_the_results": {"notes": ["By Löwdin's projections in our DFT code, Ir's d orbitals hold 7.99 electrons, and dxy + dx²−y² − (dxz + dyz)/2 − dz² is +0.03, with z along the axis of Vzz. These counts move charge from anions to cations, so they compare only between sites with like neighbours, and to about 0.03 electron. A positive imbalance makes Vzz more positive, but uneven p orbitals, which aren't counted, often outweigh it.", "The gradient at Ir is less sure than the known error says.", "At Zr1, Zr2, Zr3, Co1, Co2 and Cu, a coarser mesh of k-points may change the gradient by up to a quarter, or by 0.04 × 10²¹ V/m² where it is small.", "Where the asymmetry is near 1, Vzz's sign and axis say little."]}, "run_times": {"this_property": ["Our DFT code, r²SCAN single point with electric field gradients (12 atoms, 864 k-points, spin-polarised): 2.5 min on 16 vCPUs (Intel Xeon).", "Our DFT code, r²SCAN single point with electric field gradients on a coarser k-mesh as a check (12 atoms, 384 k-points, spin-polarised): 5.1 min on 4 vCPUs (Intel Xeon).", "Our DFT code, r²SCAN single point (12 atoms, 384 k-points, spin-polarised): 2.4 min on 16 vCPUs (AMD EPYC).", "Together these used 98 vCPU-minutes."]}}